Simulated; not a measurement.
{"formula": "Li3Y3HfS8", "space_group": "R-3m", "property": "effective masses", "method": {"name": "r²SCAN without spin–orbit coupling or phonons, as the bare bands' conductivity masses, averaged over each edge's carriers at 300 K", "program": "The DFT code and BoltzTraP2 26.3.1", "known_error": "In our tests against HSE06 with spin–orbit coupling, r²SCAN's mean masses were 8% off for the electrons of 12 semiconductors and 13% off for the holes of nine, which were mostly too light."}, "notes": ["A carrier's mass is the harmonic mean over directions.", "The distance to the next band is the least at one k-point, among the states within 0.1 eV of the edge.", "Coordinates of k are in the reciprocal axes of the conventional cell.", "The remaining notes are on the crystal's structure and ground state.", "The gap in r²SCAN is typically 20 to 30% too narrow, by our tests."], "structure": {"cell": {"a": 7.749, "c": 18.444}, "sites": [["Li", "9d", 0.5, 0, 0.5], ["Y", "9e", 0.5, 0, 0], ["Hf", "3a", 0, 0, 0], ["S", "6c", 0, 0, 0.25], ["S", "18h", 0.1566, 0.8434, 0.0798]], "relaxed_in": "r²SCAN", "starting_structure": "a calculated one from the Alexandria database"}, "values": {"electron_mass_mₑ": 0.6, "electron_masses_by_direction_mₑ": {"in the ab plane": 0.48, "along c": 1.2}, "electron_density_of_states_mass_mₑ": 0.61, "effective_density_of_conduction_states_at_300_K_per_cm3": 1.2e+19, "conduction_bottom_at": "Γ", "distance_to_the_next_conduction_band_eV": 0.16, "hole_mass_mₑ": 1.1, "hole_masses_by_direction_mₑ": {"in the ab plane": 2.4, "along c": 0.51}, "hole_density_of_states_mass_mₑ": 3.2, "effective_density_of_valence_states_at_300_K_per_cm3": 1.5e+20, "valence_top_at": "near k = (0.11, 0.11, 0)", "distance_to_the_next_valence_band_eV": 0.05}, "ground_state": {"method": "r²SCAN", "program": "dft", "energy_above_hull_meV_per_atom": 0, "magnetic_order": "none"}, "run_times": {"this_property": ["r²SCAN single point with band energies, 2 runs (15 atoms, 3×3×3 k-mesh): 7 s (bands at 1 k-point) and 18 s (bands at 31 k-points) on 4 vCPUs (Intel Xeon).", "r²SCAN single point with band energies, 4 runs (15 atoms, 3×3×3 k-mesh): from 7 s (bands at 110 k-points) to 10 s (bands at 94 k-points) on 16 vCPUs, summing to 31 s.", "BoltzTraP2, band interpolation and Boltzmann transport (15 atoms, 6 bands, 207 irreducible k-points): 4 s on 4 vCPUs (Intel Xeon).", "Together these used 10 vCPU-minutes."]}}